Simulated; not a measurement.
{"formula": "FeRh5In4", "space_group": "P4/mmm", "property": "electric field gradients and quadrupole couplings", "method": {"name": "r²SCAN", "program": "dft", "known_error": "In our tests on 74 crystals, none a known magnet or with a U, 83 quadrupole couplings lay typically 10% from the measured ones, but small ones can be far off, and in four salts with nearly degenerate d orbitals Fe's Mössbauer splittings were mostly 1.6 to 3 times too large."}, "notes": ["The gradients are for atoms at rest. Vzz is the tensor's principal value of largest size. A coupling is the size of eQVzz/h, for the isotope's tabulated quadrupole moment Q (Stone, IAEA, INDC(NDS)-0833, 2021). A site's number counts its element's sites in the structure's order.", "Spin–orbit coupling is left out, which can move the gradients at and beside In. In our tests it moved some heavy elements' by next to nothing, and Bi's in Bi₂Se₃ by over half.", "The gradients are those of the magnetic state, whose order, uneven filling of the orbitals or slight distortion can give a site a gradient or an asymmetry that the structure's symmetry forbids. Where it makes a site's atoms differ, the largest is given. An NQR line leaves out the hyperfine field of that order, which would split it.", "The remaining notes are on the crystal's structure and ground state.", "r²SCAN puts the magnetic metals Cr, Fe and Co too low in energy beside many of their compounds, so one that has been made can seem unstable, most of all where that element is among its competing phases.", "r²SCAN can give a metal moments that are too large, or that the real one lacks, and can choose the wrong order."], "caution": "Some of these results are doubtful; see the notes after them.", "structure": {"cell": {"a": 3.105, "c": 16.433}, "sites": [["Fe", "1a", 0, 0, 0], ["Rh", "1d", 0.5, 0.5, 0.5], ["Rh", "2h", 0.5, 0.5, 0.0864], ["Rh", "2h", 0.5, 0.5, 0.2929], ["In", "2g", 0, 0, 0.1909], ["In", "2g", 0, 0, 0.3968]], "relaxed_in": "r²SCAN", "starting_structure": "a calculated one from the Alexandria database"}, "values": {"sites": {"Fe": {"Vzz_1e21_V_per_m2": 2.7, "asymmetry": 0.0}, "Rh1": {"Vzz_1e21_V_per_m2": 2.66, "asymmetry": 0.0}, "Rh2": {"Vzz_1e21_V_per_m2": -3.04, "asymmetry": 0.0}, "Rh3": {"Vzz_1e21_V_per_m2": 2.48, "asymmetry": 0.0}, "In1": {"Vzz_1e21_V_per_m2": -2.5, "asymmetry": 0.0, "Vzz_axis": "along c", "isotope": "115In", "quadrupole_coupling_size_MHz": 46.7, "highest_NQR_line_MHz": 7.78}, "In2": {"Vzz_1e21_V_per_m2": -2.47, "asymmetry": 0.0, "Vzz_axis": "along c", "isotope": "115In", "quadrupole_coupling_size_MHz": 46.2, "highest_NQR_line_MHz": 7.69}}}, "ground_state": {"method": "r²SCAN", "program": "dft", "energy_above_hull_meV_per_atom": 5, "magnetic_order": "antiferromagnetic"}, "notes_on_the_results": {"notes": ["By Löwdin's projections, In1's p orbital along the axis of Vzz holds 0.79 electrons, and the two across it 0.71 each on average; In2's p orbital along the axis of Vzz holds 0.72 electrons, and the two across it 0.69 each on average. These counts move charge from anions to cations, so they compare only between sites with like neighbours, and to about 0.03 electron. In our tests an imbalance of under 0.2 electron followed the gradient poorly.", "At Fe, Rh1, Rh2 and Rh3, a coarser mesh of k-points may change the gradient by up to a quarter, or by 0.04 × 10²¹ V/m² where it is small."]}, "run_times": {"this_property": ["r²SCAN single point with electric field gradients, 2 runs (20 atoms, spin-polarised): 35 s (256 k-points) and 75 s (578 k-points) on 16 vCPUs (AMD EPYC).", "r²SCAN single point (20 atoms, 256 k-points, spin-polarised): 48 s on 16 vCPUs (AMD EPYC).", "Together these used 42 vCPU-minutes."]}}